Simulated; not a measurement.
{"formula": "CaPd4CuSn2", "space_group": "R-3m", "property": "Mössbauer parameters", "of": {"nucleus": "119Sn"}, "method": {"name": "r²SCAN", "program": "dft", "known_error": "In our tests its isomer shifts missed 27 measured ones by 0.12 mm/s on average, and its splittings were typically a quarter off, and too large for tin(II)."}, "notes": ["The parameters are for atoms at rest. Velocities are for the γ ray of 23.87 keV. The splitting has the sign of eQVzz, for the excited level's tabulated quadrupole moment Q of −132 mb (Stone, IAEA, INDC(NDS)-0833, 2021).", "The isomer shift is against CaSnO₃ or SnO₂, from the density at the nucleus by a straight line that is fitted to the measured shifts of 27 sites. How well it ranks similar crystals hasn't been tested.", "Spin–orbit coupling is left out, which can move the gradients at and beside Sn. In our tests it moved some heavy elements' by next to nothing, and Bi's in Bi₂Se₃ by over half."], "structure": {"cell": {"a": 4.506, "c": 24.533}, "sites": [["Ca", "3a", 0, 0, 0], ["Pd", "6c", 0, 0, 0.1304], ["Pd", "6c", 0, 0, 0.3979], ["Cu", "3b", 0, 0, 0.5], ["Sn", "6c", 0, 0, 0.2424]], "relaxed_in": "r²SCAN", "starting_structure": "a calculated one from the Alexandria database"}, "values": {"sites": {"Sn": {"isomer_shift_mm_per_s": 1.6, "quadrupole_splitting_mm_per_s": -0.83, "Vzz_1e21_V_per_m2": 9.99, "asymmetry": 0, "Vzz_axis": "along c (towards a neighbouring Pd)"}}}, "ground_state": {"method": "r²SCAN", "program": "dft", "energy_above_hull_meV_per_atom": 49, "magnetic_order": "none"}, "notes_on_the_results": {"notes": ["By Löwdin's projections, Sn's valence shell holds 1.38 s and 2.93 p electrons, of which the p orbital along the axis of Vzz holds 0.94 electrons, and the two across it 0.99 each on average. These counts move charge from anions to cations, so they compare only between sites with like neighbours, and to about 0.03 electron. In our tests an imbalance of under 0.2 electron followed the gradient poorly. In a few test crystals an s electron was worth about +3.6 mm/s of shift, and a p electron −0.4."]}, "run_times": {"this_property": ["r²SCAN single point with electric field gradients (8 atoms, 2,916 k-points): 17 s on 16 vCPUs (AMD EPYC).", "r²SCAN single point with electric field gradients (8 atoms, 1,372 k-points): 41 s on 4 vCPUs (Intel Xeon).", "r²SCAN single point (8 atoms, 722 k-points): 32 s on 4 vCPUs (AMD EPYC).", "Together these used 9.4 vCPU-minutes."]}}